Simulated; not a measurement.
{"formula": "MnTi5Te10", "space_group": "P-1", "property": "electric field gradients and quadrupole couplings", "method": {"name": "r²SCAN+rVV10", "program": "dft", "known_error": "In our tests on 74 crystals, none a known magnet or with a U, 83 quadrupole couplings lay typically 10% from the measured ones, but small ones can be far off, and in four salts with nearly degenerate d orbitals Fe's Mössbauer splittings were mostly 1.6 to 3 times too large."}, "notes": ["The gradients are for atoms at rest. Vzz is the tensor's principal value of largest size. A coupling is the size of eQVzz/h, for the isotope's tabulated quadrupole moment Q (Stone, IAEA, INDC(NDS)-0833, 2021). A site's number counts its element's sites in the structure's order.", "Spin–orbit coupling is left out, which can move the gradients at and beside Te. In our tests it moved some heavy elements' by next to nothing, and Bi's in Bi₂Se₃ by over half.", "The gradients are those of the magnetic state, whose order, uneven filling of the orbitals or slight distortion can give a site a gradient or an asymmetry that the structure's symmetry forbids. Where it makes a site's atoms differ, the largest is given. An NQR line leaves out the hyperfine field of that order, which would split it.", "The remaining notes are on the crystal's structure and ground state.", "r²SCAN+rVV10 can give a metal moments that are too large, or that the real one lacks, and can choose the wrong order."], "caution": "Some of these results are doubtful; see the notes after them.", "values": {"sites": {"Mn": {"Vzz_1e21_V_per_m2": -2.1, "asymmetry": 0.03, "Vzz_axis": "at 53° to its shortest bond (to Te)", "isotope": "55Mn", "quadrupole_coupling_size_MHz": 16.7, "highest_NQR_line_MHz": 5.02}, "Ti1": {"Vzz_1e21_V_per_m2": -2.48, "asymmetry": 0.33, "isotope": "49Ti", "quadrupole_coupling_size_MHz": 14.8, "highest_NQR_line_MHz": 3.14}, "Ti2": {"Vzz_1e21_V_per_m2": -3.51, "asymmetry": 0.06, "isotope": "49Ti", "quadrupole_coupling_size_MHz": 20.9, "highest_NQR_line_MHz": 4.49}, "Ti3": {"Vzz_1e21_V_per_m2": -2.61, "asymmetry": 0.26, "isotope": "49Ti", "quadrupole_coupling_size_MHz": 15.6, "highest_NQR_line_MHz": 3.32}, "Te1": {"Vzz_1e21_V_per_m2": 7.74, "asymmetry": 0.83}, "Te2": {"Vzz_1e21_V_per_m2": -8.65, "asymmetry": 0.17}, "Te3": {"Vzz_1e21_V_per_m2": 7.84, "asymmetry": 0.68}, "Te4": {"Vzz_1e21_V_per_m2": 7.02, "asymmetry": 0.43}, "Te5": {"Vzz_1e21_V_per_m2": -8.57, "asymmetry": 0.29}}}, "structure": {"cell": {"a": 6.66, "b": 7.637, "c": 9.346, "alpha": 107.53, "beta": 110.6, "gamma": 90.29}, "sites": [["Mn", "1a", 0, 0, 0], ["Ti", "1e", 0.5, 0.5, 0], ["Ti", "2i", 0.0928, 0.7074, 0.2001], ["Ti", "2i", 0.3122, 0.1019, 0.6006], ["Te", "2i", 0.0196, 0.9396, 0.6939], ["Te", "2i", 0.1848, 0.4495, 0.6987], ["Te", "2i", 0.2221, 0.3557, 0.1097], ["Te", "2i", 0.3884, 0.853, 0.0962], ["Te", "2i", 0.4127, 0.7455, 0.5002]], "relaxed_in": "r²SCAN+rVV10", "starting_structure": "a guess, made by putting other elements into another crystal's structure, and relaxing or resizing it with learned potentials"}, "ground_state": {"method": "r²SCAN+rVV10", "program": "dft", "energy_above_hull_meV_per_atom": 6, "magnetic_order": "ferrimagnetic", "kind_of_order_is_decided_in_this_method": false}, "notes_on_the_results": {"notes": ["By Löwdin's projections, Mn's d orbitals hold 5.51 electrons, and dxy + dx²−y² − (dxz + dyz)/2 − dz² is −0.08, with z along the axis of Vzz. These counts move charge from anions to cations, so they compare only between sites with like neighbours, and to about 0.03 electron. A positive imbalance makes Vzz more positive, but uneven p orbitals, which aren't counted, often outweigh it.", "At Ti1, Ti2, Ti3, Te1, Te2, Te3, Te4 and Te5, a coarser mesh of k-points may change the gradient by up to a quarter, or by 0.04 × 10²¹ V/m² where it is small.", "Where the asymmetry is near 1, Vzz's sign and axis say little.", "The remaining notes are on the crystal's structure and ground state.", "The magnetic order is undecided, since the lowest states are too close to rank with confidence."]}, "run_times": {"this_property": ["r²SCAN+rVV10 single point with electric field gradients, 2 runs (16 atoms, spin-polarised): 2.1 min (240 k-points) and 4.2 min (490 k-points) on 16 vCPUs (AMD EPYC).", "r²SCAN+rVV10 single point (16 atoms, 512 k-points, spin-polarised): 5.4 min on 16 vCPUs (AMD EPYC).", "Together these used 3.1 vCPU-hours."]}}